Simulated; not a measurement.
{"formula": "Sr3CaHf4O12", "space_group": "Pm", "property": "infrared spectrum", "method": {"name": "r²SCAN, from the harmonic vibrations at Γ and the Born charges", "program": "dft", "known_error": "In our tests of r²SCAN on 200 measured infrared and Raman lines of 41 crystals, half of the frequencies were within 1.6% and nine in ten within 7%, soft ones worst, but no intensity was compared with a measurement."}, "notes": ["By symmetry, the optical modes are 32A′ + 25A″, seen in both Raman and infrared spectra.", "Only a few kinds of bond are examined in naming a mode's motion, so it may also stretch others.", "The lines are at their harmonic, transverse frequencies. Stability away from Γ wasn't calculated. Intensities are areas, averaged over directions and for a mole of the formula as it's written. A relative one has the largest as 100. Brackets give the direction of the field that is absorbed. Only the main shares of the kinetic energy are given.", "The values leave out spin–orbit coupling.", "The remaining notes are on the crystal's structure and ground state.", "The gap in r²SCAN is typically 20 to 30% too narrow, by our tests."], "caution": "Some of these results are doubtful; see the notes after them.", "values": {"infrared_active_lines": 57, "strongest_line_cm-1": 220, "its_intensity_km_per_mol": 2512, "total_intensity_km_per_mol": 21918, "highest_polar_longitudinal_frequency_cm-1": 808, "lines": [{"frequency_cm-1": 88, "symmetry": "A″ (∥ b)", "relative_intensity": 0, "raman_active": true, "kinetic_energy": "Hf 67%, Sr 16%"}, {"frequency_cm-1": 94, "symmetry": "A″ (∥ b)", "relative_intensity": 5, "raman_active": true, "kinetic_energy": "Hf 80%, O 17%"}, {"frequency_cm-1": 95, "symmetry": "A′ (⊥ b)", "relative_intensity": 4, "raman_active": true, "kinetic_energy": "Sr 68%, Hf 23%"}, {"frequency_cm-1": 100, "symmetry": "A′ (⊥ b)", "relative_intensity": 7, "raman_active": true, "kinetic_energy": "Sr 38%, Hf 29%, O 20%"}, {"frequency_cm-1": 108, "symmetry": "A′ (⊥ b)", "relative_intensity": 1, "raman_active": true, "kinetic_energy": "O 55%, Sr 35%"}, {"frequency_cm-1": 111, "symmetry": "A′ (⊥ b)", "relative_intensity": 0, "raman_active": true, "kinetic_energy": "Sr 73%"}, {"frequency_cm-1": 112, "symmetry": "A″ (∥ b)", "relative_intensity": 1, "raman_active": true, "kinetic_energy": "Hf 93%"}, {"frequency_cm-1": 116, "symmetry": "A″ (∥ b)", "relative_intensity": 9, "raman_active": true, "kinetic_energy": "Sr 42%, Hf 32%, Ca 18%"}, {"frequency_cm-1": 132, "symmetry": "A″ (∥ b)", "relative_intensity": 18, "raman_active": true, "kinetic_energy": "Sr 60%, Hf 17%, O 16%"}, {"frequency_cm-1": 133, "symmetry": "A′ (⊥ b)", "relative_intensity": 0, "raman_active": true, "kinetic_energy": "Sr 78%"}, {"frequency_cm-1": 141, "symmetry": "A″ (∥ b)", "relative_intensity": 0, "raman_active": true, "kinetic_energy": "Sr 75%, Ca 17%"}, {"frequency_cm-1": 142, "symmetry": "A′ (⊥ b)", "relative_intensity": 10, "raman_active": true, "kinetic_energy": "Sr 72%"}, {"frequency_cm-1": 150, "symmetry": "A′ (⊥ b)", "relative_intensity": 9, "raman_active": true, "kinetic_energy": "Sr 53%, Hf 23%"}, {"frequency_cm-1": 159, "symmetry": "A″ (∥ b)", "relative_intensity": 0, "raman_active": true, "kinetic_energy": "O 95%"}, {"frequency_cm-1": 162, "symmetry": "A′ (⊥ b)", "relative_intensity": 7, "raman_active": true, "kinetic_energy": "Sr 35%, O 34%, Ca 22%"}, {"frequency_cm-1": 165, "symmetry": "A′ (⊥ b)", "relative_intensity": 14, "raman_active": true, "kinetic_energy": "O 56%, Hf 23%"}, {"frequency_cm-1": 171, "symmetry": "A′ (⊥ b)", "relative_intensity": 1, "raman_active": true, "kinetic_energy": "Hf 53%, Ca 23%, O 15%"}, {"frequency_cm-1": 174, "symmetry": "A″ (∥ b)", "relative_intensity": 15, "raman_active": true, "kinetic_energy": "Sr 59%, Ca 19%, O 15%"}, {"frequency_cm-1": 189, "symmetry": "A′ (⊥ b)", "relative_intensity": 50, "raman_active": true, "kinetic_energy": "Hf 57%, O 28%"}, {"frequency_cm-1": 193, "symmetry": "A″ (∥ b)", "relative_intensity": 52, "raman_active": true, "kinetic_energy": "Hf 60%, O 29%"}, {"frequency_cm-1": 198, "symmetry": "A′ (⊥ b)", "relative_intensity": 11, "raman_active": true, "kinetic_energy": "O 41%, Sr 28%, Ca 18%"}, {"frequency_cm-1": 202, "symmetry": "A″ (∥ b)", "relative_intensity": 5, "raman_active": true, "kinetic_energy": "O 56%, Hf 42%"}, {"frequency_cm-1": 206, "symmetry": "A′ (⊥ b)", "relative_intensity": 20, "raman_active": true, "kinetic_energy": "O 47%, Hf 32%"}, {"frequency_cm-1": 214, "symmetry": "A″ (∥ b)", "relative_intensity": 5, "raman_active": true, "kinetic_energy": "Hf 55%, O 42%"}, {"frequency_cm-1": 220, "symmetry": "A′ (⊥ b)", "relative_intensity": 100, "raman_active": true, "kinetic_energy": "O 62%, Hf 21%"}, {"frequency_cm-1": 226, "symmetry": "A″ (∥ b)", "relative_intensity": 13, "raman_active": true, "kinetic_energy": "O 48%, Hf 40%"}, {"frequency_cm-1": 237, "symmetry": "A′ (⊥ b)", "relative_intensity": 34, "raman_active": true, "kinetic_energy": "O 50%, Hf 43%"}, {"frequency_cm-1": 242, "symmetry": "A′ (⊥ b)", "relative_intensity": 13, "raman_active": true, "kinetic_energy": "O 73%"}, {"frequency_cm-1": 247, "symmetry": "A′ (⊥ b)", "relative_intensity": 36, "raman_active": true, "kinetic_energy": "Hf 38%, O 37%, Ca 17%"}, {"frequency_cm-1": 272, "symmetry": "A′ (⊥ b)", "relative_intensity": 3, "raman_active": true, "kinetic_energy": "O 96%"}, {"frequency_cm-1": 281, "symmetry": "A″ (∥ b)", "relative_intensity": 36, "raman_active": true, "kinetic_energy": "O 78%, Hf 19%"}, {"frequency_cm-1": 286, "symmetry": "A″ (∥ b)", "relative_intensity": 34, "raman_active": true, "kinetic_energy": "O 79%, Hf 18%"}, {"frequency_cm-1": 297, "symmetry": "A′ (⊥ b)", "relative_intensity": 61, "raman_active": true, "kinetic_energy": "O 81%"}, {"frequency_cm-1": 299, "symmetry": "A′ (⊥ b)", "relative_intensity": 4, "raman_active": true, "kinetic_energy": "O 97%"}, {"frequency_cm-1": 306, "symmetry": "A″ (∥ b)", "relative_intensity": 0, "raman_active": true, "kinetic_energy": "O 94%"}, {"frequency_cm-1": 319, "symmetry": "A′ (⊥ b)", "relative_intensity": 18, "raman_active": true, "kinetic_energy": "O 79%, Hf 18%"}, {"frequency_cm-1": 332, "symmetry": "A″ (∥ b)", "relative_intensity": 3, "raman_active": true, "kinetic_energy": "O 94%"}, {"frequency_cm-1": 338, "symmetry": "A′ (⊥ b)", "relative_intensity": 0, "raman_active": true, "kinetic_energy": "O 98%"}, {"frequency_cm-1": 352, "symmetry": "A′ (⊥ b)", "relative_intensity": 0, "raman_active": true, "kinetic_energy": "O 85%"}, {"frequency_cm-1": 368, "symmetry": "A′ (⊥ b)", "relative_intensity": 1, "raman_active": true, "kinetic_energy": "O 83%"}, {"frequency_cm-1": 407, "symmetry": "A′ (⊥ b)", "relative_intensity": 0, "raman_active": true, "kinetic_energy": "O 98%"}, {"frequency_cm-1": 419, "symmetry": "A″ (∥ b)", "relative_intensity": 0, "raman_active": true, "kinetic_energy": "O 99%"}, {"frequency_cm-1": 424, "symmetry": "A′ (⊥ b)", "relative_intensity": 0, "raman_active": true, "kinetic_energy": "O 98%"}, {"frequency_cm-1": 445, "symmetry": "A′ (⊥ b)", "relative_intensity": 3, "raman_active": true, "kinetic_energy": "O 86%"}, {"frequency_cm-1": 454, "symmetry": "A′ (⊥ b)", "relative_intensity": 0, "raman_active": true, "kinetic_energy": "O 100%"}, {"frequency_cm-1": 493, "symmetry": "A″ (∥ b)", "relative_intensity": 0, "raman_active": true, "kinetic_energy": "O 99%", "motion": "stretches Hf–O"}, {"frequency_cm-1": 503, "symmetry": "A″ (∥ b)", "relative_intensity": 0, "raman_active": true, "kinetic_energy": "O 99%", "motion": "stretches Hf–O"}, {"frequency_cm-1": 517, "symmetry": "A′ (⊥ b)", "relative_intensity": 90, "raman_active": true, "kinetic_energy": "O 99%", "motion": "stretches Hf–O"}, {"frequency_cm-1": 521, "symmetry": "A″ (∥ b)", "relative_intensity": 26, "raman_active": true, "kinetic_energy": "O 99%", "motion": "stretches Hf–O"}, {"frequency_cm-1": 528, "symmetry": "A″ (∥ b)", "relative_intensity": 63, "raman_active": true, "kinetic_energy": "O 99%", "motion": "stretches Hf–O"}, {"frequency_cm-1": 539, "symmetry": "A′ (⊥ b)", "relative_intensity": 84, "raman_active": true, "kinetic_energy": "O 99%", "motion": "stretches Hf–O"}, {"frequency_cm-1": 579, "symmetry": "A″ (∥ b)", "relative_intensity": 0, "raman_active": true, "kinetic_energy": "O 100%", "motion": "stretches Hf–O"}, {"frequency_cm-1": 588, "symmetry": "A″ (∥ b)", "relative_intensity": 0, "raman_active": true, "kinetic_energy": "O 100%", "motion": "stretches Hf–O"}, {"frequency_cm-1": 589, "symmetry": "A′ (⊥ b)", "relative_intensity": 1, "raman_active": true, "kinetic_energy": "O 100%", "motion": "stretches Hf–O"}, {"frequency_cm-1": 742, "symmetry": "A″ (∥ b)", "relative_intensity": 0, "raman_active": true, "kinetic_energy": "O 99%", "motion": "stretches Hf–O"}, {"frequency_cm-1": 782, "symmetry": "A′ (⊥ b)", "relative_intensity": 0, "raman_active": true, "kinetic_energy": "O 100%", "motion": "stretches Hf–O"}, {"frequency_cm-1": 808, "symmetry": "A″ (∥ b)", "relative_intensity": 0, "raman_active": true, "kinetic_energy": "O 100%", "motion": "stretches Hf–O"}]}, "structure": {"cell": {"a": 5.718, "b": 8.121, "c": 5.782, "beta": 90.16}, "sites": [["Sr", "1a", 0, 0, 0], ["Sr", "1a", 0.4846, 0, 0.507], ["Sr", "1b", 0.4981, 0.5, 0.4436], ["Ca", "1b", 0.9856, 0.5, 0.9306], ["Hf", "2c", 0.4928, 0.2525, 0.9738], ["Hf", "2c", 0.9938, 0.2519, 0.4712], ["O", "1a", 0.5635, 0, 0.9655], ["O", "1a", 0.9202, 0, 0.4485], ["O", "1b", 0.0655, 0.5, 0.5124], ["O", "1b", 0.3994, 0.5, 0.9856], ["O", "2c", 0.2092, 0.2093, 0.757], ["O", "2c", 0.2846, 0.2158, 0.2631], ["O", "2c", 0.7085, 0.2872, 0.6882], ["O", "2c", 0.7877, 0.3009, 0.1794]], "relaxed_in": "r²SCAN", "starting_structure": "a calculated one from the Materials Project"}, "ground_state": {"method": "r²SCAN", "program": "dft", "energy_above_hull_meV_per_atom": 8, "magnetic_order": "none"}, "notes_on_the_results": {"notes": ["The second strongest line, at 517 cm⁻¹, is 90% as strong as the strongest, so a small error could make them change places.", "The Born charges, as means over directions and each element's atoms, are 2.48 for Sr, 2.46 for Ca, 5.59 for Hf and −2.69 for O. A line's dipole needn't follow from the mean Born charges, since their principal values run from −4.37 to −1.75 for O."]}, "run_times": {"this_property": ["r²SCAN DFPT Γ-point phonons, permittivity and Born charges with their ground state (20 atoms, 36 k-points, further k-points of its own for the field's response): 1.8 min on 16 vCPUs (Intel Xeon)."]}}